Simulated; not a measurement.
{"material": "amorphous Ge₁₅Te₄₆Se₃₉", "family": "infrared chalcogenide glasses", "design": {"base": "Te", "second": "Ge", "second_percent": 15, "third": "Se", "third_percent": 39, "fourth": null, "fourth_percent": 0}, "nominal_atomic_percent": {"Ge": 15.0, "Se": 39.0, "Te": 46.0}, "method": "A learned potential (a NEP) cooled 6 melts of about 100 atoms (starting temperature 1200 K) at 0.7 K/ps, under 0.3 GPa, and another, PET-MAD, annealed them. r²SCAN+rVV10 then relaxed each glass's atoms and volume at 0 K. The melts were cooled under a load, which was chosen to bring six trial glasses near their measured densities. So fast a quench leaves more disorder than a real glass has, and the composition may really crystallise or unmix. The cells were relaxed in r²SCAN+rVV10 at one k-point, without spin, first by VASP and then more tightly by our DFT code, which moved a cell's atoms by up to 0.29 Å. The density, the neighbours, the spectrum and HSE06's levels are our DFT code's, of the cells as it left them. The moduli, the formation energy and any dielectric constant are VASP's, of the cells as VASP had left them. A cell counts as relaxed if no force is over 0.15 eV/Å. A learned potential proposes how the ions follow a strain or a field, and directions in which it slides are pinned. That can leave one cell's modulus a fifth too high. The moduli are Voigt's averages, an upper bound. Neighbours are counted within 0.4 Å of the sum of their covalent radii but not across four-membered rings, and their means are over the atoms. The mean bond length averages each kind of bond's median. The formation energy is from the elements' crystals and molecules, whose runs had their own cutoff and k-meshes, with no correction. The electrons' responses are plain r²SCAN's. The spectrum is our DFT code's, of independent electrons on a 2×2×2 mesh, with the empty bands raised by HSE06's shift. Tauc's line is fitted where α is 100,000 to 400,000 per cm. The index is at 1550 nm, from that spectrum alone. The index leaves out the defects' absorption, below the Tauc gap or under 0.25 eV in r²SCAN. From that cut up to the foot of the range of Tauc's fit, or to 0.2 eV above the cut if that is higher, ε₂ is capped by a curve of Tauc's form, (1 − cut/E)², which is scaled to meet the spectrum there, so that ε₂ falls to zero with no step. That shape is a choice. The index's standard error holds the cut and the cap still. A nearly gapless cell's index can be a fifth from the others'. The gap between a cell's HSE06 levels is left out where its gap at Γ in r²SCAN+rVV10 is under 0.25 eV, as such a cell may have a lower state with spin. In plain r²SCAN the mean gap of the cells whose HSE06 gaps are given is 0.52 eV at Γ, but 0.38 eV on the spectrum's mesh, so a gap at Γ can overstate a cell's band gap.", "check_against_measurements": {"summary": "Against measurements on chalcogenide films and glasses, this method's mean error, and its root-mean-square error in a change, were: density 3% low and 4% (32 cases, and 1 with no value); Young's modulus 14% low and 20% (32 cases); index 7% high and 11% (18 cases); dielectric constant κ 4% high and 24% (8 cases, and 2 with no value); Tauc gap 22% low and 29% (27 cases). Over amorphous materials of all sorts, they were 1% high and 2% for 50 bond lengths, and 1% high and 13% for 53 coordination numbers. Between like materials the Tauc gap did no better than predicting no change. There were too few cases to judge dielectric constant κ. No formation energy or thermal conductivity was compared. The check didn't have the cap on the spectrum, or our DFT code's relaxation, spectra and levels, so the errors with those are untested.", "properties": {"density": {"bar": "met", "least_change_taken_as_resolved": "10%"}, "Young's modulus": {"bar": "missed, with an error in a change of 20%, against a bar of 13% and 44% for predicting no change", "least_change_taken_as_resolved": "22%"}, "refractive index": {"bar": "missed, with an error in a change of 11%, against a bar of 3.5% and 22% for predicting no change", "least_change_taken_as_resolved": "13%"}, "mean bond length": {"bar": "missed, with an error in a change of 2.7% among films, against a bar of 2% and 22% for predicting no change", "least_change_taken_as_resolved": "4%"}, "mean coordination number": {"bar": "missed, with an error in a change of 13% (15% among films), against a bar of 10% and 69% for predicting no change", "least_change_taken_as_resolved": "17%"}}, "failed": {"Tauc gap, between like materials": "an error in a change of 29%, against a bar of 9% and 24% for predicting no change"}}, "density_g_per_cm3": {"mean": 4.981, "standard_error": 0.021, "cells": 6}, "youngs_modulus_gpa": null, "refractive_index": {"mean": 3.408, "standard_error": 0.022, "cells": 6}, "tauc_gap_ev": {"mean": 0.927, "standard_error": 0.031, "cells": 6}, "mean_coordination": {"mean": 2.363, "standard_error": 0.01, "cells": 6}, "mean_bond_length_angstrom": {"mean": 2.557, "standard_error": 0.003, "cells": 6}, "formation_energy_ev_per_atom": {"mean": -0.019, "standard_error": 0.002, "cells": 6}, "reuss_lower_bound_on_youngs_modulus_gpa": null, "neighbours": {"Ge": {"Ge": {"number": 0.022, "median_distance_angstrom": 2.52}, "Se": {"number": 3.4, "median_distance_angstrom": 2.383}, "Te": {"number": 0.578, "median_distance_angstrom": 2.622}}, "Se": {"Ge": {"number": 1.308, "median_distance_angstrom": 2.383}, "Se": {"number": 0.103, "median_distance_angstrom": 2.375}, "Te": {"number": 0.577, "median_distance_angstrom": 2.579}}, "Te": {"Ge": {"number": 0.188, "median_distance_angstrom": 2.622}, "Se": {"number": 0.489, "median_distance_angstrom": 2.579}, "Te": {"number": 1.471, "median_distance_angstrom": 2.799}}}, "spectrum": {"note": "Near and below the gap it includes the defect states that so fast a quench leaves. There one cell's transition can dominate, and so coarse a mesh can exaggerate it. Points that those lowest transitions dominate are left out.", "photon_energy_ev": [0.9, 1.4, 1.9, 2.4, 2.9, 3.4, 3.9], "epsilon_2": [2.086, 3.76, 7.805, 10.893, 12.108, 10.929, 8.676]}, "each_cells_hse06_gap_between_levels_at_gamma_ev": [0.595, 0.472, 0.747, null, 1.048, 1.023], "hse06_shift_of_the_spectrum_ev": 0.372, "each_cells_refractive_index": [3.309, 3.449, 3.38, 3.417, 3.452, 3.438], "notes_on_the_results": {"why_null": "Values of youngs_modulus_gpa and reuss_lower_bound_on_youngs_modulus_gpa that aren't known to be sound are left out.", "remarks": ["Cell 1 gave no response to a field. The electrons didn't reach self-consistency.", "Cell 2 gave no response to a field. The electrons didn't reach self-consistency.", "Cell 4 gave no response to a field. As VASP had left it, its gap in r²SCAN is under 0.25 eV, which is too narrow for a finite field.", "HSE06's highest filled and lowest empty levels at Γ may be a defect's.", "HSE06's shift is how much further apart it puts the six levels on each side of the gap, on average, than r²SCAN does.", "Tauc's line is fitted to the cells' mean r²SCAN spectrum of independent electrons, raised by HSE06's shift, where α is 100,000 to 400,000 cm⁻¹.", "The cells that have a spectrum have a mean density of 4.981 g/cm³.", "The index depends on the place and the shape of its cut. With a linear ramp from 0.2 eV below the cut to 0.2 eV above it, in place of the cap, it would be 3.514."]}, "run_times": ["melt and quench on a learned NEP in LAMMPS, and an anneal on PET-MAD-S 1.6, 6 runs (100 atoms): 957 to 1,253 s each on 4 vCPUs (AMD EPYC).", "r²SCAN+rVV10 relaxation in our DFT code, 6 runs (100 atoms): 125 to 195 s each on 8 vCPUs (AMD EPYC).", "r²SCAN optical spectrum and HSE06 levels in our DFT code, 6 runs (100 atoms): 138 to 165 s each on 16 vCPUs (AMD EPYC, Intel Xeon)."]}